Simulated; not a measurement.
{"material": "amorphous B₅₂Si₃₅Ca₁₃ oxide", "family": "silicate glasses and oxynitrides", "design": {"base": "B", "second": "Ca", "second_percent": 13, "third": "Si", "third_percent": 35, "fourth": null, "fourth_percent": 0, "nitrogen": 0}, "nominal_atomic_percent": {"B": 19.92, "Ca": 4.98, "O": 61.69, "Si": 13.41}, "method": "One cell of this glass, which learned potentials quenched from the melt and DFT then relaxed. One cell's values scatter about the glass's. Springs kept the hot anions from pairing. So fast a quench leaves more disorder than a real glass has, and the composition may really crystallise or unmix. VASP then calculated the cells in r²SCAN+rVV10 at one k-point, without spin. A cell counts as relaxed if no force is over 0.15 eV/Å. A learned potential proposes how the ions follow a strain or a field, and directions in which it slides are pinned. That can leave one cell's modulus a fifth too high. The moduli are Voigt's averages, an upper bound. Neighbours are counted within 1.32 times the cation's usual distance to its three nearest anions, and their means are over the cations. The mean bond length averages each kind of bond's median. The formation energy is from the elements' crystals and molecules, whose runs had their own cutoff and k-meshes, with no correction. The electrons' responses are plain r²SCAN's. The spectrum is of independent electrons on a finer mesh, with the empty bands raised by HSE06's shift. Tauc's line is fitted where α is 30,000 to 200,000 per cm, and no gap is given where it ends well below the cells' lowest transitions. The index is at 633 nm, from ε∞ in a finite field, with that spectrum's dispersion.", "check_against_measurements": {"summary": "Against measurements on dense films and bulk glasses of oxides and oxynitrides, this method's mean error, and its root-mean-square error in a change, were: density 1% low and 5% (45 cases); Young's modulus 18% low and 21% (29 cases); index 1% high and 3% (34 cases); dielectric constant κ 3% low and 37% (76 cases); Tauc gap 13% low and 23% (31 cases, and 1 with no value). Over amorphous materials of all sorts, they were 1% high and 2% for 50 bond lengths, and 1% high and 13% for 53 coordination numbers. No formation energy or thermal conductivity was compared.", "properties": {"density": {"bar": "met", "least_change_taken_as_resolved": "12%"}, "Young's modulus": {"bar": "missed, with an error in a change of 21% (23% among films), against a bar of 11% and 64% for predicting no change", "least_change_taken_as_resolved": "26%"}, "refractive index": {"bar": "missed, with an error in a change of 4.1% among films, against a bar of 3.5% and 19% for predicting no change", "least_change_taken_as_resolved": "7%"}, "dielectric constant κ": {"bar": "missed, with an error in a change of 37% (45% among films), against a bar of 15% and 90% for predicting no change", "least_change_taken_as_resolved": "57%"}, "Tauc gap": {"bar": "missed, with an error in a change of 23%, against a bar of 9% and 39% for predicting no change", "least_change_taken_as_resolved": "26%"}, "mean bond length": {"bar": "missed, with an error in a change of 2.7% among films, against a bar of 2% and 22% for predicting no change", "least_change_taken_as_resolved": "4%"}, "mean coordination number": {"bar": "missed, with an error in a change of 13% (15% among films), against a bar of 10% and 69% for predicting no change", "least_change_taken_as_resolved": "17%"}}}, "atoms_in_the_cell": {"B": 20, "Ca": 5, "O": 63, "Si": 14}, "density_g_per_cm3": 2.201, "youngs_modulus_gpa": 44.892, "mean_coordination": 3.897, "mean_bond_length_angstrom": 1.699, "formation_energy_ev_per_atom": -2.789, "bulk_modulus_gpa": 31.727, "shear_modulus_gpa": 17.756, "failures": [], "structure_from_the_learned_potential": {"cubic_cell_side_angstrom": 11.088, "positions_angstrom": {"B": [[8.216, 2.722, 2.546], [8.081, 8.562, 4.423], [3.485, 6.987, 9.78], [5.032, 4.305, 6.655], [2.502, 10.645, 2.634], [1.829, 1.745, 6.15], [5.379, 0.036, 10.407], [1.511, 6.573, 0.353], [11.028, 2.097, 0.494], [1.188, 5.404, 4.289], [0.679, 10.782, 8.839], [3.264, 2.835, 10.782], [5.231, 4.222, 0.29], [5.296, 0.492, 8.053], [8.642, 7.03, 2.741], [8.345, 9.072, 6.145], [0.478, 8.977, 6.954], [9.73, 6.183, 10.577], [8.868, 2.69, 4.962], [0.766, 6.519, 6.278]], "Ca": [[2.495, 2.982, 2.548], [10.632, 4.565, 2.236], [9.712, 8.217, 8.877], [0.875, 4.856, 9.282], [8.18, 0.225, 8.515]], "O": [[2.81, 1.663, 0.208], [1.845, 9.891, 3.561], [10.029, 6.005, 9.301], [6.163, 4.385, 1.232], [5.239, 5.646, 6.559], [10.026, 7.098, 2.53], [3.666, 6.862, 8.412], [0.383, 7.617, 7.029], [0.593, 9.539, 8.207], [1.889, 0.636, 5.354], [9.262, 5.238, 0.34], [5.892, 10.724, 2.69], [0.288, 9.665, 5.783], [0.539, 5.326, 6.914], [4.038, 3.541, 0.597], [5.968, 3.448, 6.182], [3.857, 3.868, 7.213], [1.002, 5.363, 0.475], [7.84, 1.862, 5.298], [4.113, 10.603, 10.57], [2.707, 9.241, 6.077], [5.129, 8.239, 6.693], [4.359, 10.683, 7.453], [7.781, 9.772, 5.033], [5.275, 1.481, 4.655], [6.325, 0.892, 7.087], [1.293, 2.859, 5.612], [0.105, 3.248, 7.823], [1.193, 7.652, 1.163], [4.67, 1.686, 8.631], [4.563, 7.134, 10.62], [2.192, 10.513, 1.326], [6.281, 6.824, 8.663], [7.309, 1.722, 2.505], [8.597, 7.827, 5.497], [3.465, 0.498, 3.041], [8.136, 10.637, 1.276], [1.557, 10.85, 9.888], [10.986, 0.699, 8.411], [2.901, 3.302, 9.543], [5.38, 4.746, 10.111], [5.997, 0.727, 0.33], [7.98, 5.88, 2.521], [9.666, 3.166, 5.925], [2.215, 6.845, 10.23], [0.548, 2.652, 1.559], [8.604, 9.424, 7.37], [1.389, 6.569, 5.07], [9.053, 2.974, 3.625], [9.374, 10.114, 10.1], [0.085, 2.656, 10.298], [7.146, 6.364, 0.083], [8.899, 2.207, 8.897], [7.976, 8.154, 3.153], [1.919, 4.975, 3.27], [6.012, 10.958, 9.209], [9.929, 7.502, 11.074], [10.257, 0.968, 0.636], [10.461, 9.575, 1.442], [4.754, 10.008, 4.848], [8.411, 3.554, 1.518], [2.385, 1.701, 7.396], [0.024, 4.693, 4.623]], "Si": [[4.287, 9.566, 6.329], [2.666, 0.06, 11.004], [1.705, 10.138, 5.158], [3.471, 2.61, 8.152], [6.341, 1.905, 5.831], [5.918, 6.309, 10.164], [4.89, 0.142, 3.832], [5.075, 6.896, 7.56], [6.867, 0.42, 1.671], [10.455, 2.226, 8.85], [7.743, 5.073, 1.086], [9.574, 10.598, 0.513], [10.712, 8.005, 1.334], [0.06, 3.864, 6.162]]}}, "structure_relaxed_by_dft": {"cubic_cell_side_angstrom": 11.111, "positions_angstrom": {"B": [[8.255, 2.725, 2.547], [8.118, 8.585, 4.442], [3.493, 7.003, 9.791], [5.038, 4.307, 6.671], [2.507, 10.661, 2.645], [1.822, 1.746, 6.172], [5.384, 0.036, 10.434], [1.511, 6.585, 0.347], [11.064, 2.11, 0.502], [1.165, 5.422, 4.3], [0.67, 10.808, 8.869], [3.267, 2.83, 10.805], [5.25, 4.215, 0.274], [5.305, 0.487, 8.076], [8.664, 7.046, 2.735], [8.381, 9.098, 6.169], [0.475, 8.994, 6.975], [9.764, 6.198, 10.585], [8.894, 2.683, 4.974], [0.763, 6.532, 6.306]], "Ca": [[2.492, 3.015, 2.553], [10.642, 4.591, 2.237], [9.743, 8.246, 8.908], [0.888, 4.863, 9.292], [8.192, 0.24, 8.535]], "O": [[2.798, 1.663, 0.206], [1.847, 9.915, 3.578], [10.086, 6.041, 9.309], [6.205, 4.358, 1.202], [5.227, 5.653, 6.569], [10.054, 7.116, 2.527], [3.669, 6.881, 8.42], [0.391, 7.632, 7.06], [0.582, 9.567, 8.228], [1.884, 0.634, 5.379], [9.282, 5.242, 0.304], [5.925, 10.761, 2.708], [0.287, 9.682, 5.802], [0.54, 5.33, 6.934], [4.06, 3.526, 0.594], [5.973, 3.451, 6.195], [3.867, 3.858, 7.234], [0.986, 5.376, 0.463], [7.849, 1.872, 5.306], [4.111, 10.635, 10.591], [2.711, 9.265, 6.093], [5.135, 8.256, 6.702], [4.372, 10.702, 7.467], [7.798, 9.794, 5.057], [5.286, 1.48, 4.671], [6.336, 0.906, 7.114], [1.286, 2.865, 5.63], [0.096, 3.253, 7.848], [1.193, 7.671, 1.153], [4.661, 1.673, 8.664], [4.576, 7.153, 10.63], [2.192, 10.537, 1.335], [6.283, 6.832, 8.669], [7.333, 1.739, 2.49], [8.655, 7.855, 5.516], [3.48, 0.487, 3.05], [8.157, 10.679, 1.26], [1.539, 10.869, 9.928], [11.017, 0.713, 8.433], [2.901, 3.303, 9.567], [5.365, 4.761, 10.123], [5.996, 0.729, 0.339], [8.003, 5.899, 2.491], [9.687, 3.159, 5.945], [2.226, 6.85, 10.252], [0.557, 2.68, 1.567], [8.641, 9.457, 7.395], [1.375, 6.582, 5.088], [9.092, 2.963, 3.635], [9.43, 10.152, 10.12], [0.099, 2.661, 10.324], [7.157, 6.359, 0.065], [8.918, 2.209, 8.961], [8.011, 8.17, 3.175], [1.876, 4.999, 3.258], [6.024, 10.976, 9.235], [9.949, 7.518, 11.1], [10.299, 0.977, 0.653], [10.482, 9.598, 1.446], [4.759, 10.034, 4.86], [8.465, 3.568, 1.527], [2.38, 1.708, 7.418], [0.007, 4.703, 4.641]], "Si": [[4.293, 9.585, 6.339], [2.66, 0.056, 11.031], [1.702, 10.158, 5.176], [3.473, 2.608, 8.177], [6.352, 1.91, 5.849], [5.926, 6.319, 10.173], [4.908, 0.14, 3.843], [5.076, 6.909, 7.563], [6.885, 0.43, 1.669], [10.476, 2.233, 8.884], [7.774, 5.068, 1.063], [9.606, 10.636, 0.519], [10.735, 8.027, 1.332], [0.052, 3.868, 6.184]]}}, "run_times": ["melt and quench on the learned potential PET-MAD-S 1.6 (with VASP's single points, to correct its pressure), 6 runs (99 to 102 atoms): 4,063 to 9,355 s each on 4 vCPUs (AMD EPYC, Intel Xeon).", "r²SCAN+rVV10 relaxation in VASP, 6 runs (99 to 102 atoms): 268 to 729 s each on 16 vCPUs (AMD EPYC, Intel Xeon).", "r²SCAN response to a field in VASP, 4 runs (99 to 102 atoms): 956 to 4,206 s each on 16 vCPUs (AMD EPYC, Intel Xeon).", "r²SCAN response to a field in VASP (again, by damped steps, as the Born charges had missed their sum rule), 3 runs (99 to 102 atoms): 1,601 to 2,351 s each on 16 vCPUs (AMD EPYC).", "r²SCAN+rVV10 force constants in VASP, 4 runs (99 to 102 atoms): 480 to 753 s each on 16 vCPUs (AMD EPYC, Intel Xeon).", "r²SCAN+rVV10 elastic constants in VASP, 6 runs (99 to 102 atoms): 873 to 1,437 s each on 16 vCPUs (AMD EPYC, Intel Xeon).", "HSE06 levels in VASP, 4 runs (99 to 102 atoms): 117 to 171 s each on 16 vCPUs (AMD EPYC, Intel Xeon).", "r²SCAN optical spectrum in VASP, 4 runs (99 to 102 atoms): 412 to 779 s each on 16 vCPUs (AMD EPYC)."]}